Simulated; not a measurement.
{"formula": "ScAg2In", "space_group": "Fm-3m", "property": "plasma frequency and Fermi velocity", "method": {"name": "r²SCAN", "program": "The DFT code and BoltzTraP2 26.3.1", "known_error": "In our tests on 28 metals, its plasma frequencies missed the measured ones by 13% in the median and were mostly too high, most of all in the magnets Fe and FeSn, at 1.7 and 2.6 times the measured."}, "notes": ["BoltzTraP2 interpolated the bands from 104 irreducible k-points. The sums over the Fermi surface are at 300 K, without spin–orbit coupling. The plasma frequency is Drude's, unscreened. All electrons are taken to have one mean free path λ, which isn't calculated. Correlations that make electrons heavier are left out."], "values": {"plasma_frequency_eV": 4.74, "rms_fermi_velocity_1e5_m_per_s": 6.48, "resistivity_times_mean_free_path_1e-16_ohm_m2": 15.2}, "structure": {"cell": {"a": 6.739}, "sites": [["Sc", "4a", 0, 0, 0], ["Ag", "8c", 0.25, 0.25, 0.25], ["In", "4b", 0.5, 0.5, 0.5]], "relaxed_in": "r²SCAN", "starting_structure": "a measured one from the Crystallography Open Database"}, "ground_state": {"method": "r²SCAN", "program": "dft", "energy_above_hull_meV_per_atom": 0, "magnetic_order": "none"}, "run_times": {"this_property": ["r²SCAN single point with band energies, 3 runs (4 atoms, 8×8×8 k-mesh): from 3 s (bands at 104 k-points) to 10 s (bands at 320 k-points) on 4 vCPUs, summing to 17 s.", "BoltzTraP2, band interpolation and Boltzmann transport, 2 runs (4 atoms, 4 bands): 8 s (45 irreducible k-points) and 10 s (104 irreducible k-points) on 4 vCPUs (Intel Xeon).", "Together these used 2.3 vCPU-minutes."]}}